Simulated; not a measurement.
{"formula": "Fe3NbV2(PO4)6", "space_group": "R3", "property": "Bader charges", "method": {"name": "r²SCAN+U (U = 2.5 eV on Fe and 1 eV on V), with Bader's analysis of the density", "program": "our DFT code", "known_error": "In our tests on over 100 crystals, our DFT code's and VASP's mean charges of an element differed by 0.01 e in the median, and by about 0.3 e at most, in perchlorates, where our DFT code's match a calculation with all the electrons."}, "notes": ["Sites are numbered by element in the order of the structure's list, and are given only where an element's atoms differ by 0.05 e or more.", "A Bader charge is not an oxidation state: in a salt it's usually smaller, and in an alloy it also counts how the atoms share the space.", "Our own script averages the atoms' charges, and gives any maximum of the density on a bond between two like atoms of a non-metal or metalloid to those atoms.", "The remaining notes are on the crystal's structure and ground state.", "In our tests on oxides, the gap in r²SCAN with a U missed measured ones by 0.5 eV on average, and was about as often too wide as too narrow.", "r²SCAN+U can choose the wrong magnetic order, or give one to a crystal that really has none."], "caution": "Some of these results are doubtful; see the notes after them.", "structure": {"cell": {"a": 8.615, "c": 20.701}, "sites": [["Fe", "3a", 0, 0, 0], ["Fe", "3a", 0, 0, 0.2115], ["Fe", "3a", 0, 0, 0.4976], ["Nb", "3a", 0, 0, 0.7111], ["V", "3a", 0, 0, 0.3555], ["V", "3a", 0, 0, 0.8568], ["P", "9b", -0.0002, 0.2982, 0.6019], ["P", "9b", 0.0039, 0.7107, 0.1051], ["O", "9b", 0.0114, 0.1944, 0.6626], ["O", "9b", 0.0113, 0.8305, 0.7774], ["O", "9b", 0.0219, 0.1866, 0.2808], ["O", "9b", 0.1359, 0.6664, 0.8332], ["O", "9b", 0.1393, 0.4662, 0.2095], ["O", "9b", 0.1447, 0.6795, 0.7111], ["O", "9b", 0.1659, 0.4854, 0.5973], ["O", "9b", 0.1685, 0.6872, 0.0968]], "relaxed_in": "r²SCAN+U (U = 2.5 eV on Fe and 1 eV on V)", "starting_structure": "a calculated one from the Alexandria database"}, "values": {"mean_charges_e": null}, "ground_state": {"method": "r²SCAN+U", "program": "our DFT code", "energy_above_hull_meV_per_atom": 59, "magnetic_order": "ferrimagnetic"}, "notes_on_the_results": {"notes": ["A run for this analysis departs from the ground state's: the energy differs by over 25 meV per atom and a moment differs by 3.41 μB. So one of the two isn't converged, or they are in different states. For that reason its figures, which follow, don't count as the crystal's values.", "Bader charges, in e, as each element's mean: Fe +1.95, Nb +2.95, V +1.75, P +3.90 and O −1.49.", "Where an element's atoms differ, their charges by site are: Fe1 +2.05, Fe2 +1.83, Fe3 +1.95, V1 +1.85, V2 +1.66, O1 −1.40, O2 −1.47, O3 −1.49, O4 −1.48, O5 −1.51, O6 −1.51, O7 −1.52 and O8 −1.52.", "The atoms' regions have mean volumes, in Å³, of: Fe 7.7, Nb 9.0, V 11.4, P 2.8 and O 15.2."]}, "run_times": {"this_property": ["Our DFT code, r²SCAN+U single point with Bader charges (36 atoms, 128 k-points, spin-polarised): 5.0 min on 16 vCPUs (AMD EPYC)."]}}